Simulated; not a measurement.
{"formula": "Si2ON2", "space_group": "Cmc2_1", "property": "the volume at which its energy is least, and the bulk modulus", "method": {"name": "AFQMC on the volume, starting from the crystal as relaxed in r²SCAN", "program": "Our DFT code; VASP 6.6.1", "in_general": "Auxiliary-field quantum Monte Carlo (AFQMC), without a constraint, in a supercell of up to 168 electrons, carried to the infinite crystal by Hartree–Fock and the random-phase approximation (RPA). It takes three volumes, without vibrations. For twelve simple crystals its volumes lay 0.9% above the measurements in Goldzak et al. (2022) on average, and r²SCAN's 1.2%. Its bulk moduli missed by 2% (at most 8%), and r²SCAN's by 3%. Our DFT code does the random walk, with harder atomic datasets than a ground state's, at their own cutoff. VASP gives Hartree–Fock and the RPA. Our own scripts choose the supercells, extrapolate in the basis and the k-mesh, and add the parts."}, "values": {"volume_by_AFQMC_in_Å³_per_atom": null, "correction_by_AFQMC_to_the_volume_in_%": null, "bulk_modulus_by_AFQMC_in_GPa": null}, "structure": {"cell": {"a": 8.885, "b": 5.501, "c": 4.856}, "sites": [["Si", "8b", 0.1768, 0.1506, 0], ["O", "4a", 0, 0.2108, 0.0513], ["N", "8b", 0.2183, 0.1241, 0.6552]], "relaxed_in": "r²SCAN", "starting_structure": "a measured one from the Crystallography Open Database"}, "notes_on_the_results": {"notes": ["Volume by AFQMC: not settled, since its energy and stress in r²SCAN don't follow the volume smoothly, as happens near a transition."]}, "run_times": {"this_calculation": ["Our DFT code, PBEsol ground state (10 atoms, 3×3×3 k-mesh): 3 s on 4 vCPUs (AMD EPYC).", "Our DFT code, r²SCAN relaxation in a fixed cell, 8 runs (10 atoms, 300 k-points): from 5 s (1 step) to 21 s (5 steps) on 16 vCPUs (AMD EPYC), summing to 75 s."]}}